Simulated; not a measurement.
{"formula": "Ba3HoRu2O9", "space_group": "P6_3/mmc", "property": "a calculation that gave no result", "of": {"calculation": "the phonons' Boltzmann equation", "settings": {"functional": "r2SCAN", "temperature": 300, "grain": 100}}, "method": {"name": "the phonons' Boltzmann equation, for the crystal as relaxed in r²SCAN", "program": "our DFT code"}, "notes": ["The remaining notes are on the crystal's structure and ground state.", "Ho is calculated as trivalent, with its 4f electrons held in the core, so their moment and levels are left out. Its PAW file is pslibrary's, regenerated with an added f projector that was set by agreement with VASP.", "r²SCAN can choose the wrong magnetic order, or give one to a crystal that really has none."], "caution": "The crystal's structure or ground state is in some doubt; see the notes after the results.", "structure": {"cell": {"a": 5.903, "c": 14.422}, "sites": [["Ba", "2b", 0, 0, 0.25], ["Ba", "4f", "1/3", "2/3", 0.0974], ["Ho", "2a", 0, 0, 0], ["Ru", "4f", "1/3", "2/3", 0.6615], ["O", "6h", 0.5111, 0.0222, 0.25], ["O", "12k", 0.1754, 0.3508, 0.5881]], "relaxed_in": "r²SCAN", "starting_structure": "a measured one from the Crystallography Open Database"}, "ground_state": {"method": "r²SCAN", "program": "our DFT code", "energy_above_hull_meV_per_atom": 0, "magnetic_order_without_4f_moments": "antiferromagnetic"}, "notes_on_the_results": {"notes": ["The conductivity isn't settled, since in 5 of the 22 pairs of displaced supercells the electrons settled with other magnetic moments than the crystal's at rest.", "The remaining notes are on the crystal's structure and ground state.", "Without a U, the gap in r²SCAN of a compound with moments on an open d shell can be several times too narrow.", "The ground state leaves out spin–orbit coupling, which is strong on Ru, and can change or remove the moments, and with them the order and any gap."]}, "run_times": {"this_calculation": ["Drawing of randomly displaced supercells: 2 s on 4 vCPUs (AMD EPYC).", "Our DFT code, r²SCAN single point, 48 runs (spin-polarised): from 23 s (90 atoms, 3 k-points) to 2.9 min (150 atoms, 6 k-points) on 16 vCPUs (AMD EPYC), summing to 62 min.", "Together these used 16 vCPU-hours."]}}